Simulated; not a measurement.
{"material": "amorphous Si₅₀Ba₃₃Ti₁₇ oxide", "family": "silicate glasses and oxynitrides", "design": {"base": "Si", "second": "Ba", "second_percent": 33, "third": "Ti", "third_percent": 17, "fourth": null, "fourth_percent": 0, "nitrogen": 0}, "nominal_atomic_percent": {"Ba": 12.36, "O": 62.55, "Si": 18.73, "Ti": 6.37}, "method": "One cell of this glass, which learned potentials quenched from the melt and DFT then relaxed. One cell's values scatter about the glass's. Springs kept the hot anions from pairing. So fast a quench leaves more disorder than a real glass has, and the composition may really crystallise or unmix. VASP then calculated the cells in r²SCAN+rVV10 at one k-point, without spin. A cell counts as relaxed if no force is over 0.15 eV/Å. A learned potential proposes how the ions follow a strain or a field, and directions in which it slides are pinned. That can leave one cell's modulus a fifth too high. The moduli are Voigt's averages, an upper bound. Neighbours are counted within 1.32 times the cation's usual distance to its three nearest anions, and their means are over the cations. The mean bond length averages each kind of bond's median. The formation energy is from the elements' crystals and molecules, whose runs had their own cutoff and k-meshes, with no correction. The electrons' responses are plain r²SCAN's. The spectrum is of independent electrons on a finer mesh, with the empty bands raised by HSE06's shift. Tauc's line is fitted where α is 30,000 to 200,000 per cm, and no gap is given where it ends well below the cells' lowest transitions. The index is at 633 nm, from ε∞ in a finite field, with that spectrum's dispersion.", "check_against_measurements": {"summary": "Against measurements on dense films and bulk glasses of oxides and oxynitrides, this method's mean error, and its root-mean-square error in a change, were: density 1% low and 5% (45 cases); Young's modulus 18% low and 21% (29 cases); index 1% high and 3% (34 cases); dielectric constant κ 3% low and 37% (76 cases); Tauc gap 13% low and 23% (31 cases, and 1 with no value). Over amorphous materials of all sorts, they were 1% high and 2% for 50 bond lengths, and 1% high and 13% for 53 coordination numbers. No formation energy or thermal conductivity was compared.", "properties": {"density": {"bar": "met", "least_change_taken_as_resolved": "12%"}, "Young's modulus": {"bar": "missed, with an error in a change of 21% (23% among films), against a bar of 11% and 64% for predicting no change", "least_change_taken_as_resolved": "26%"}, "refractive index": {"bar": "missed, with an error in a change of 4.1% among films, against a bar of 3.5% and 19% for predicting no change", "least_change_taken_as_resolved": "7%"}, "dielectric constant κ": {"bar": "missed, with an error in a change of 37% (45% among films), against a bar of 15% and 90% for predicting no change", "least_change_taken_as_resolved": "57%"}, "Tauc gap": {"bar": "missed, with an error in a change of 23%, against a bar of 9% and 39% for predicting no change", "least_change_taken_as_resolved": "26%"}, "mean bond length": {"bar": "missed, with an error in a change of 2.7% among films, against a bar of 2% and 22% for predicting no change", "least_change_taken_as_resolved": "4%"}, "mean coordination number": {"bar": "missed, with an error in a change of 13% (15% among films), against a bar of 10% and 69% for predicting no change", "least_change_taken_as_resolved": "17%"}}}, "atoms_in_the_cell": {"Ba": 12, "O": 62, "Si": 18, "Ti": 7}, "density_g_per_cm3": 3.732, "youngs_modulus_gpa": 43.166, "mean_coordination": 5.324, "mean_bond_length_angstrom": 2.225, "formation_energy_ev_per_atom": -3.166, "static_dielectric_constant": 10.702, "refractive_index": 1.721, "tauc_gap_ev": 4.072, "bulk_modulus_gpa": 42.404, "shear_modulus_gpa": 16.224, "electronic_dielectric_constant": 2.891, "hse06_gap_between_levels_at_gamma_ev": 3.834, "failures": [], "structure_from_the_learned_potential": {"cubic_cell_side_angstrom": 11.737, "positions_angstrom": {"Ba": [[7.049, 7.682, 6.261], [8.534, 0.124, 1.566], [7.872, 7.994, 10.936], [4.139, 6.583, 3.339], [1.042, 10.464, 3.543], [1.514, 1.363, 11.173], [6.013, 1.69, 9.576], [4.997, 1.912, 2.334], [6.969, 0.401, 5.734], [11.654, 5.424, 10.451], [4.286, 5.435, 9.184], [10.93, 1.137, 6.432]], "O": [[11.189, 3.06, 11.106], [1.178, 6.044, 1.399], [1.268, 10.942, 0.885], [5.559, 4.413, 2.251], [2.237, 8.245, 2.486], [6.449, 0.011, 11.54], [10.248, 0.723, 10.657], [7.303, 11.577, 8.233], [9.237, 10.086, 11.332], [1.71, 0.756, 6.084], [7.862, 5.229, 6.718], [4.582, 10.747, 1.3], [2.065, 3.675, 1.291], [5.257, 9.227, 10.936], [7.945, 5.072, 0.432], [4.004, 6.902, 6.125], [10.51, 8.086, 6.9], [5.405, 4.198, 6.609], [9.765, 10.691, 8.774], [9.998, 3.659, 6.229], [4.038, 11.273, 10.358], [11.487, 7.631, 2.97], [7.519, 2.302, 2.504], [5.42, 9.952, 6.184], [6.628, 7.296, 3.775], [6.755, 9.301, 1.897], [11.136, 10.349, 5.511], [0.334, 8.351, 0.523], [8.623, 7.623, 1.902], [6.251, 11.453, 3.259], [3.629, 11.627, 4.431], [4.15, 5.254, 0.155], [9.103, 1.468, 4.451], [8.485, 2.707, 10.824], [10.131, 2.674, 8.722], [2.548, 9.227, 5.705], [3.876, 2.551, 11.674], [7.685, 8.893, 8.644], [6.305, 4.27, 10.536], [0.019, 10.328, 10.418], [1.146, 6.891, 7.135], [4.652, 9.26, 3.472], [2.884, 3.978, 6.101], [9.12, 4.114, 3.78], [3.569, 8.333, 8.484], [2.153, 4.787, 3.645], [7.064, 3.102, 4.997], [10.24, 10.115, 2.554], [8.708, 10.092, 6.57], [2.276, 9.147, 10.842], [8.819, 5.024, 9.632], [9.262, 8.517, 4.694], [6.131, 6.935, 1.195], [3.96, 3.056, 8.419], [11.512, 4.252, 2.77], [4.32, 1.741, 6.133], [10.675, 5.641, 7.921], [2.212, 4.348, 10.468], [7.599, 2.94, 7.617], [11.07, 6.008, 5.314], [0.49, 3.295, 5.124], [2.75, 2.28, 4.139]], "Si": [[4.119, 3.209, 6.862], [5.563, 10.224, 2.529], [2.011, 3.603, 4.784], [3.014, 1.107, 5.303], [11.292, 6.648, 6.802], [10.024, 9.313, 5.916], [10.191, 10.836, 10.329], [8.259, 10.308, 8.18], [10.018, 2.321, 10.314], [7.008, 3.883, 6.434], [3.13, 3.981, 0.007], [5.186, 10.815, 11.512], [7.937, 4.287, 10.76], [1.209, 4.659, 2.267], [7.053, 7.711, 2.318], [0.941, 7.602, 1.874], [0.953, 9.741, 11.635], [8.263, 2.724, 3.849]], "Ti": [[3.735, 9.446, 9.911], [4.124, 9.954, 5.088], [6.015, 5.12, 0.775], [9.881, 8.493, 2.966], [9.315, 4.189, 7.778], [10.72, 4.378, 4.569], [2.747, 7.814, 6.851]]}}, "structure_relaxed_by_dft": {"cubic_cell_side_angstrom": 11.569, "positions_angstrom": {"Ba": [[7.285, 7.6, 5.96], [8.231, 0.28, 1.387], [7.812, 7.994, 10.639], [3.923, 6.613, 3.004], [1.257, 10.7, 2.883], [1.933, 1.193, 9.881], [6.0, 1.552, 9.475], [4.53, 2.273, 2.668], [6.707, 0.417, 5.45], [0.42, 5.575, 10.048], [4.916, 5.278, 9.717], [10.625, 1.142, 6.393]], "O": [[0.038, 3.138, 10.486], [1.446, 5.849, 1.554], [1.359, 10.609, 0.3], [5.8, 4.816, 3.06], [1.871, 8.28, 2.488], [6.29, 11.28, 11.205], [10.66, 0.723, 10.352], [7.102, 11.431, 7.874], [9.056, 10.206, 11.023], [1.696, 1.045, 7.066], [7.605, 5.217, 6.706], [4.163, 10.484, 0.978], [2.005, 3.355, 1.395], [5.111, 8.868, 10.469], [8.218, 5.006, 0.74], [3.49, 7.578, 5.47], [10.425, 8.169, 6.692], [5.172, 4.251, 6.605], [9.625, 10.89, 8.485], [9.656, 3.658, 6.138], [3.976, 10.909, 9.819], [10.99, 7.196, 2.447], [7.104, 2.825, 2.208], [5.552, 9.641, 5.917], [6.389, 7.495, 3.648], [6.25, 9.264, 1.726], [11.268, 10.344, 5.205], [0.524, 7.93, 0.178], [8.332, 7.917, 1.696], [5.734, 0.003, 2.927], [3.136, 11.128, 5.231], [4.424, 4.452, 0.957], [8.669, 1.571, 3.952], [8.961, 2.623, 11.061], [9.881, 2.625, 8.568], [2.984, 9.33, 7.348], [3.702, 2.168, 11.465], [7.807, 8.829, 8.294], [6.524, 3.705, 11.016], [11.433, 9.745, 9.899], [1.025, 6.785, 7.282], [4.166, 9.458, 3.434], [2.663, 3.905, 6.283], [8.809, 4.31, 3.726], [3.882, 7.251, 8.422], [2.211, 4.427, 3.722], [6.79, 3.123, 4.911], [10.317, 10.083, 2.221], [8.783, 10.232, 6.246], [2.222, 8.739, 10.057], [8.539, 4.824, 9.618], [9.302, 8.571, 4.435], [6.105, 6.679, 1.097], [3.908, 3.096, 8.603], [11.328, 4.154, 2.825], [4.221, 1.731, 6.356], [10.275, 5.714, 7.823], [2.644, 4.61, 10.624], [7.339, 2.914, 7.525], [10.936, 6.004, 5.252], [0.292, 3.245, 5.214], [2.406, 1.906, 4.573]], "Si": [[3.963, 3.239, 7.036], [5.081, 10.232, 2.33], [1.844, 3.414, 4.969], [2.789, 0.955, 5.928], [11.039, 6.655, 6.742], [10.087, 9.383, 5.625], [10.148, 10.753, 10.022], [8.219, 10.303, 7.846], [10.293, 2.323, 10.125], [6.752, 3.884, 6.366], [3.183, 3.653, 0.224], [4.963, 10.426, 11.099], [8.114, 4.07, 11.002], [1.236, 4.425, 2.34], [6.774, 7.755, 2.143], [0.835, 7.382, 1.716], [0.999, 9.347, 11.004], [7.901, 2.958, 3.634]], "Ti": [[3.71, 9.104, 9.179], [3.988, 9.458, 5.317], [6.363, 4.711, 1.444], [9.763, 8.515, 2.665], [9.032, 4.168, 7.763], [10.433, 4.389, 4.546], [2.71, 7.548, 7.078]]}}, "run_times": ["melt and quench on the learned potential PET-MAD-S 1.6 (with VASP's single points, to correct its pressure), 6 runs (99 to 101 atoms): 5,799 to 6,661 s each on 4 vCPUs (AMD EPYC, Intel Xeon).", "r²SCAN+rVV10 relaxation in VASP, 6 runs (99 to 101 atoms): 380 to 3,489 s each on 16 vCPUs (AMD EPYC, Intel Xeon).", "r²SCAN response to a field in VASP, 4 runs (99 to 101 atoms): 896 to 2,699 s each on 16 vCPUs (AMD EPYC, Intel Xeon).", "r²SCAN response to a field in VASP (again, by damped steps, as the Born charges had missed their sum rule) (99 atoms): 2,533 s on 16 vCPUs (AMD EPYC).", "r²SCAN+rVV10 force constants in VASP, 4 runs (99 to 101 atoms): 518 to 901 s each on 16 vCPUs (AMD EPYC, Intel Xeon).", "r²SCAN+rVV10 elastic constants in VASP, 6 runs (99 to 101 atoms): 1,002 to 1,809 s each on 16 vCPUs (AMD EPYC).", "HSE06 levels in VASP, 4 runs (99 to 101 atoms): 192 to 333 s each on 16 vCPUs (AMD EPYC, Intel Xeon).", "r²SCAN optical spectrum in VASP, 4 runs (99 to 101 atoms): 847 to 978 s each on 16 vCPUs (AMD EPYC, Intel Xeon)."]}